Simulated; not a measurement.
{"formula": "K2MnU3O12", "space_group": "R-3m", "property": "band gap", "method": {"name": "HSE06, without phonons or spin–orbit coupling, but for the values that name the coupling", "program": "dft", "known_error": "In our tests on 44 magnetic insulators of 3d metals, HSE06 missed the measured gap, mostly an edge of absorption, by 0.7 eV on average, and was usually too wide."}, "notes": ["Whether the gap is direct is judged in the zone of the magnetic cell, which is twice as large as the crystal's primitive cell and folds its bands.", "Excitations within a partly filled d shell can absorb light far below this gap.", "That is with the moments along c, and is only an estimate, since a magnet's band edges may be other states in the two methods.", "The remaining notes are on the crystal's structure and ground state.", "r²SCAN+U can choose the wrong magnetic order, or give one to a crystal that really has none."], "caution": "The crystal's structure or ground state is in some doubt; see the notes after the results.", "structure": {"cell": {"a": 7.823, "c": 17.443}, "sites": [["K", "6c", 0, 0, 0.3556], ["Mn", "3a", 0, 0, 0], ["U", "9d", 0.5, 0, 0.5], ["O", "18h", 0.1155, 0.8845, 0.9399], ["O", "18h", 0.1267, 0.8733, 0.2005]], "relaxed_in": "r²SCAN+U (U = 1.7 eV on Mn and 1 eV on uranium)", "starting_structure": "a calculated one from the Alexandria database"}, "values": {"band_gap_eV": 3.03, "gap_type": "indirect", "least_direct_gap_eV": 3.17, "band_gap_with_spin_orbit_eV": 2.64, "sizes_of_the_largest_moments_within_atomic_spheres_μB": {"Mn": 2.6}}, "ground_state": {"method": "r²SCAN+U", "program": "dft", "energy_above_hull_meV_per_atom": 81, "band_gap_eV": 2.01, "band_gap_with_spin_orbit_eV": 1.63, "magnetic_order": "antiferromagnetic", "kind_of_order_is_decided_in_this_method": false}, "notes_on_the_results": {"notes": ["The gap with spin–orbit coupling is HSE06's, less the 0.39 eV that the coupling takes from the gap in r²SCAN+U on this structure.", "The remaining notes are on the crystal's structure and ground state.", "The magnetic order is undecided, since the lowest states are too close to rank with confidence. The spins lie 7.4 Å or more apart and hardly couple, so they would be paramagnetic at all but the lowest temperatures.", "The ground state's band edges weren't searched for again with spin–orbit coupling, so its gap with that may be too wide."]}, "run_times": {"this_property": ["HSE06 single point with band energies (36 atoms, 15 k-points, bands at 8 k-points, spin-polarised): 7.1 min on 32 vCPUs (AMD EPYC)."]}}